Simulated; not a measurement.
{"formula": "La8ZnIn2", "space_group": "C2/m", "property": "Bader charges", "method": {"name": "r²SCAN, with Bader's analysis of the density", "program": "our DFT code", "known_error": "In our tests on over 100 crystals, our DFT code's and VASP's mean charges of an element differed by 0.01 e in the median, and by about 0.3 e at most, in perchlorates, where our DFT code's match a calculation with all the electrons."}, "notes": ["Sites are numbered by element in the order of the structure's list, and are given only where an element's atoms differ by 0.05 e or more.", "A Bader charge is not an oxidation state: in a salt it's usually smaller, and in an alloy it also counts how the atoms share the space.", "Our own script averages the atoms' charges, and gives any maximum of the density on a bond between two like atoms of a non-metal or metalloid to those atoms.", "Electrons between the atoms, as in an electride, count as an atom's unless the density has a maximum there."], "values": {"mean_charges_e": {"La": 0.65, "Zn": -1.68, "In": -1.77}, "charges_of_unlike_sites_e": {"La1": 0.6, "La2": 0.65, "La3": 0.77, "La4": 0.6}, "mean_basin_volumes_Å3": {"La": 30.8, "Zn": 31.8, "In": 39.7}}, "structure": {"cell": {"a": 19.345, "b": 5.524, "c": 6.959, "beta": 105.62}, "sites": [["La", "4i", 0.0924, 0, 0.4479], ["La", "4i", 0.1558, 0, 0.9608], ["La", "4i", 0.2902, 0, 0.7425], ["La", "4i", 0.4928, 0, 0.225], ["Zn", "2a", 0, 0, 0], ["In", "4i", 0.3233, 0, 0.2911]], "relaxed_in": "r²SCAN", "starting_structure": "a calculated one from the Alexandria database"}, "ground_state": {"method": "r²SCAN", "program": "our DFT code", "energy_above_hull_meV_per_atom": 26, "magnetic_order": "none"}, "run_times": {"this_property": ["Our DFT code, r²SCAN single point with Bader charges (11 atoms, 240 k-points): 24 s on 16 vCPUs (AMD EPYC)."]}}